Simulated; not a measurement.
{"formula": "BaRh2Sb2", "space_group": "P4/nmm", "property": "Mössbauer parameters", "of": {"nucleus": "121Sb"}, "method": {"name": "r²SCAN", "program": "dft", "known_error": "In our tests its isomer shifts missed 16 measured ones by 0.5 mm/s on average, and its quadrupole couplings missed 83 measured ones of various elements, three of them Sb's, by 10% in the median."}, "notes": ["The parameters are for atoms at rest. Velocities are for the γ ray of 37.13 keV. The coupling is eQVzz, for the ground level's tabulated quadrupole moment Q of −543 mb (Stone, IAEA, INDC(NDS)-0833, 2021). A site's number counts its element's sites in the structure's order.", "The isomer shift is against InSb, from the density at the nucleus by a straight line that is fitted to the measured shifts of 16 sites. In our tests that line put InSb itself at +0.47 mm/s, and not at zero. How well it ranks similar crystals hasn't been tested.", "Spin–orbit coupling is left out, which can move the gradients at and beside Sb. In our tests it moved some heavy elements' by next to nothing, and Bi's in Bi₂Se₃ by over half."], "caution": "The crystal's structure or ground state is in some doubt; see the notes after the results.", "structure": {"origin_choice": 2, "cell": {"a": 4.684, "c": 10.586}, "sites": [["Ba", "2c", 0.25, 0.25, 0.2499], ["Rh", "2a", 0.75, 0.25, 0], ["Rh", "2c", 0.25, 0.25, 0.6196], ["Sb", "2b", 0.75, 0.25, 0.5], ["Sb", "2c", 0.25, 0.25, 0.8778]], "relaxed_in": "r²SCAN", "starting_structure": "a calculated one from the Open Quantum Materials Database"}, "values": {"sites": {"Sb1": {"isomer_shift_mm_per_s": 0.91, "quadrupole_coupling_mm_per_s": 9.22, "Vzz_1e21_V_per_m2": -21.0, "asymmetry": 0, "Vzz_axis": "along c"}, "Sb2": {"isomer_shift_mm_per_s": 1.36, "quadrupole_coupling_mm_per_s": 0.92, "Vzz_1e21_V_per_m2": -2.1, "asymmetry": 0.01, "Vzz_axis": "along c (towards a neighbouring Rh)"}}, "mean_isomer_shift_mm_per_s": 1.13}, "ground_state": {"method": "r²SCAN", "program": "dft", "energy_above_hull_meV_per_atom": 39, "magnetic_order": "none"}, "notes_on_the_results": {"notes": ["By Löwdin's projections, Sb1's valence shell holds 1.53 s and 3.28 p electrons, of which the p orbital along the axis of Vzz holds 1.24 electrons, and the two across it 1.02 each on average; Sb2's valence shell holds 1.51 s and 3.35 p electrons, of which the p orbital along the axis of Vzz holds 1.13 electrons, and the two across it 1.11 each on average. These counts move charge from anions to cations, so they compare only between sites with like neighbours, and to about 0.03 electron. In our tests such counts followed large changes of a gradient, but not always those of about 10%. In a few test crystals an s electron was worth about −19 mm/s of shift, and a p electron +1.", "The remaining notes are on the crystal's structure and ground state.", "The crystal's relaxation began in space group P2_1/m with 10 atoms in the primitive cell, and ended within 0.03 Å of the higher symmetry of space group P4/nmm.", "The crystal lies 39 meV per atom above another structure of this formula, one from our own calculations in space group C2/c."]}, "run_times": {"this_property": ["r²SCAN single point with electric field gradients, 2 runs (10 atoms): 23 s (756 k-points) and 44 s (1,690 k-points) on 16 vCPUs (AMD EPYC).", "r²SCAN single point (10 atoms, 384 k-points): 20 s on 16 vCPUs (AMD EPYC).", "Together these used 23 vCPU-minutes."]}}